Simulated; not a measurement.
{"formula": "Nd2Te3", "space_group": "Pnma", "property": "the band gap in LAK, TASK, mTASK or HLE17, semilocal stand-ins for a hybrid", "method": {"name": "a meta-GGA made for gaps, starting from the crystal as relaxed in r²SCAN+rVV10", "program": "VASP 6.6.1", "settings": {"functional": "HLE17"}, "run_in": "HLE17", "in_general": "Each meta-GGA is self-consistent on the ground state's structure and magnetic order, without spin–orbit coupling. Against measured gaps, our mean signed errors for s–p semiconductors and for insulators over 4.5 eV were: TASK +0.1 and −0.5 eV, mTASK +0.4 and +0.5, LAK −0.2 and −2.4, HLE17 −0.3 and −1.7, and r²SCAN −0.6 and −2.5. All were low for oxides with empty d shells, and TASK averaged −0.7 in oxides and fluorides. VASP gives the levels, and our own scripts find the band edges. Any check in GPAW calls Libxc through a wrapper of our own for LAK and HLE17, and makes some of its PAW files afresh.", "caveats": ["HLE17's authors scaled its exchange and correlation empirically, partly to match semiconductors' measured band gaps, and this crystal may have been among those used.", "Our PAW files hold the 4f electrons of Nd in the core, as those of a trivalent ion, so its 4f moments and levels are left out unless a method treats that shell by name."]}, "structure": {"cell": {"a": 12.294, "b": 4.411, "c": 11.982}, "sites": [["Nd", "4c", 0.0166, 0.25, 0.1874], ["Nd", "4c", 0.1961, 0.25, 0.4985], ["Te", "4c", 0.1193, 0.25, 0.9428], ["Te", "4c", 0.2748, 0.25, 0.1982], ["Te", "4c", 0.4569, 0.25, 0.8764]], "relaxed_in": "r²SCAN+rVV10", "starting_structure": "a measured one from the Crystallography Open Database"}, "values": {"band_gap_in_HLE17_in_eV": 0.42, "excess_of_the_least_direct_gap_over_the_band_gap_in_HLE17_in_eV": 0}, "notes_on_the_results": {"notes": ["Band gap in HLE17, by VASP, on the structure that r²SCAN+rVV10 gave: 0.42 eV, direct, at Γ.", "Band gap in r²SCAN+rVV10 itself, by our DFT code in the ground state: 0.14 eV, direct, at Γ."]}, "run_times": {"this_calculation": ["VASP, HLE17 ground state and band-edge search (20 atoms, 32 k-points): 15 min on 16 vCPUs (AMD EPYC)."]}}